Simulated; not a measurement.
{"formula": "BaLuCuFeO5", "space_group": "P4mm", "property": "electric field gradients and quadrupole couplings", "method": {"name": "r²SCAN+U (U = 3 eV on Cu and 2.5 eV on Fe)", "program": "dft", "known_error": "In our tests on 74 crystals, none a known magnet or with a U, 83 quadrupole couplings lay typically 10% from the measured ones, but small ones can be far off, and in four salts with nearly degenerate d orbitals Fe's Mössbauer splittings were mostly 1.6 to 3 times too large."}, "notes": ["The gradients are for atoms at rest. Vzz is the tensor's principal value of largest size. A coupling is the size of eQVzz/h, for the isotope's tabulated quadrupole moment Q (Stone, IAEA, INDC(NDS)-0833, 2021). A site's number counts its element's sites in the structure's order.", "Spin–orbit coupling is left out, which can move the gradients at and beside Lu. In our tests it moved some heavy elements' by next to nothing, and Bi's in Bi₂Se₃ by over half.", "The gradients are those of the magnetic state, whose order, uneven filling of the orbitals or slight distortion can give a site a gradient or an asymmetry that the structure's symmetry forbids. Where it makes a site's atoms differ, the largest is given. An NQR line leaves out the hyperfine field of that order, which would split it.", "The remaining notes are on the crystal's structure and ground state.", "In our tests on ten oxides and oxychlorides of divalent Cu, the gap in r²SCAN with a U missed measured ones by 0.4 eV on average, and was from 1.0 too narrow to 0.4 too wide.", "r²SCAN+U can choose the wrong magnetic order, or give one to a crystal that really has none.", "Where Cu is beyond divalent, the gap and the moments can be false: r²SCAN with a U gave both to LaCuO₃, whose films are paramagnetic metals (Wang et al., arXiv:2504.07369, 2025)."], "caution": "The crystal's structure or ground state is in some doubt; see the notes after the results.", "values": {"sites": {"Ba": {"Vzz_1e21_V_per_m2": 10.6, "asymmetry": 0.0, "isotope": "137Ba", "quadrupole_coupling_size_MHz": 60.5, "highest_NQR_line_MHz": 30.3}, "Lu": {"Vzz_1e21_V_per_m2": -1.16, "asymmetry": 0.0, "isotope": "175Lu", "quadrupole_coupling_size_MHz": 98.1, "highest_NQR_line_MHz": 21.0}, "Cu": {"Vzz_1e21_V_per_m2": -8.27, "asymmetry": 0.0, "Vzz_axis": "along c", "isotope": "63Cu", "quadrupole_coupling_size_MHz": 44.0, "highest_NQR_line_MHz": 22.0}, "Fe": {"Vzz_1e21_V_per_m2": -0.31, "asymmetry": 0.0}, "O1": {"Vzz_1e21_V_per_m2": 4.11, "asymmetry": 0.0, "isotope": "17O", "quadrupole_coupling_size_MHz": 2.55, "highest_NQR_line_MHz": 0.764}, "O2": {"Vzz_1e21_V_per_m2": 9.42, "asymmetry": 0.16, "isotope": "17O", "quadrupole_coupling_size_MHz": 5.83, "highest_NQR_line_MHz": 1.74}, "O3": {"Vzz_1e21_V_per_m2": 4.91, "asymmetry": 0.52, "isotope": "17O", "quadrupole_coupling_size_MHz": 3.04, "highest_NQR_line_MHz": 0.87}}}, "structure": {"cell": {"a": 3.84, "c": 7.758}, "sites": [["Ba", "1a", 0, 0, 0], ["Lu", "1a", 0, 0, 0.4648], ["Cu", "1b", 0.5, 0.5, 0.2573], ["Fe", "1b", 0.5, 0.5, 0.7056], ["O", "1b", 0.5, 0.5, 0.9445], ["O", "2c", 0.5, 0, 0.2823], ["O", "2c", 0.5, 0, 0.6366]], "relaxed_in": "r²SCAN+U (U = 3 eV on Cu and 2.5 eV on Fe)", "starting_structure": "a calculated one from the Materials Project"}, "ground_state": {"method": "r²SCAN+U", "program": "dft", "energy_above_hull_meV_per_atom": 5, "magnetic_order": "antiferromagnetic"}, "notes_on_the_results": {"notes": ["By Löwdin's projections, Cu's d orbitals hold 9.32 electrons, and dxy + dx²−y² − (dxz + dyz)/2 − dz² is −0.55, with z along the axis of Vzz. These counts move charge from anions to cations, so they compare only between sites with like neighbours, and to about 0.03 electron. A positive imbalance makes Vzz more positive, but uneven p orbitals, which aren't counted, often outweigh it.", "The remaining notes are on the crystal's structure and ground state.", "The electrons with a U may settle in several states, and this is the lowest that a search found in this cell."]}, "run_times": {"this_property": ["r²SCAN+U single point with electric field gradients (18 atoms, 200 k-points, spin-polarised): 25 s on 16 vCPUs (AMD EPYC).", "r²SCAN+U single point (18 atoms, 200 k-points, spin-polarised): 24 s on 16 vCPUs (AMD EPYC).", "Together these used 13 vCPU-minutes."]}}